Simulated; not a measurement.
{"film": "amorphous In–Zn oxide (In:Zn = 2:1)", "defect": "one added H", "method": "Plane-wave PAW DFT in VASP 6.6.1, with the potentials In_d, Ga_d_GW, Zn, O and H, at 450 eV, in a periodic amorphous cell of about 72 metal atoms, made self-consistent at the one k-point (¼, ¼, ¼). Each run begins with a rough one in PBEsol, which in a charged cell gives a BRMIX warning, as it starts from neutral atoms. Every run is a single point at a structure that r²SCAN relaxed in our DFT code, in a cell that a learned potential had quenched. A defect's structure is a minimum from a search about one site. It needn't be the lowest there, nor its charge the stable one. The cell has one defect for about 100 O, and a uniform background cancels any charge. Its O are matched to the perfect film's by the least movement, which also names any vacant site, and a distance from the defect is from the nearest of that site and its H. r²SCAN and LAK are meta-GGAs, and HSE06 is a screened hybrid. A shift is a core electron's binding energy, as XPS sees it, less its element's mean in the perfect cell. An initial-state shift has no hole, and is that of the depth of r²SCAN's 1s level, for the metals too. A shift with the hole comes from the cost in total energy of taking an electron from one atom's O 1s, In 3d, Ga 2p or Zn 2p shell and out of the cell, while the valence electrons relax, without spin, and the atoms and the other core electrons are held. That cost less the 1s level's depth is set against its mean over eight O, or two atoms of that metal, drawn at random from the perfect cell, and the difference is added to the initial-state shift. A defect's cell is aligned with the perfect one on the levels of the half of the atoms that lie furthest from the defect. The atoms described are any hydroxyl's O, the nearest metal to any H on metal and, where electrons are trapped, the nearby metal or pair of metals whose spheres gain most s electrons in r²SCAN. Beside an H, those must also match the metals that hold the electrons in our DFT code. If that leaves no O or no metal, the most changed one is added, which is that within 4 Å whose 1s level the defect moves most, up or down. In, Ga and Zn count as bonded to O within 2.65, 2.35 and 2.5 Å, and to H within 2.45, 2.2 and 2.25, and H to O within 1.3.", "film's_making": "The film is modelled by 8 cubic, periodic and stoichiometric cells of 168 atoms, with no surface and no hydrogen of their own. A learned potential cooled each from a melt, at 30 K/ps from 1,900 to 700 K, at no pressure. Most compositions were cooled more slowly, but those like this one then tend to crystallise. r²SCAN relaxed the cells to zero pressure, though a cube keeps a shear stress of about 1 GPa, and aged them: it put a vacancy (neutral, and +2) or a proton at each O, or a hydride beside each metal atom, relaxed, undid that and relaxed again, and kept any form that was over 0.04 eV lower with no O–O or metal–metal bond. A wider search can still find lower ones. A sputtered or ALD film isn't made so, and its structure may differ.", "known_errors": "An initial-state shift can have the wrong sign beside a defect: in our first 450 or so defects, r²SCAN's hole added 0.4 to 1.0 eV at a hydroxyl, and took 0.3 to 1.0 eV from a metal with trapped electrons, 0.2 ± 0.1 from a hydride's metal and 0.1 ± 0.2 from an O beside a vacancy. Beside a charged defect that was alone, with no free carriers, the shifts would be roughly 0.2 eV higher for each positive charge and lower for each negative one, which can be 100% of them, and that isn't added. The few drawn atoms leave the zero of the shifts with a hole unsure by about 0.04 eV, or 8% of a shift of 0.5 eV. In five defects' cells, a cutoff of 600 eV or four k-points moved r²SCAN's shifts by at most 0.01 eV, or 2% of their mean size. Between gases, such shifts were within about 5% of those of PySCF with all electrons, though each metal had only two or three gases. No larger cell was tried, and no second code has repeated a film.", "lab_check": "Against hydroxyls' measured O 1s shifts in eight crystalline hydroxides and oxyhydroxides, r²SCAN's were 14% (0.16 eV) off on average, mostly too small, which passes our bar of 25%. LAK's and HSE06's were 12% off. In amorphous InGaZnO₄, ZnGa₂O₄ and ZnAl₂O₄, seven separations of O 1s from a metal's line, less the same in that metal's own oxide, were 92% (0.23 eV) off in r²SCAN, which misses that bar, though the sources themselves scatter by 0.1 to 0.3 eV. The shifts of metal–metal bonds in GaSe and InSe had the right sign and were 33% too small, but are too few for a test. No shift at a vacancy or a hydride was checked.", "series": "XPS shifts: added H atoms in amorphous In–Zn oxide (In:Zn = 2:1)", "cell": {"name": "cell 7, site 121", "atoms_with_no_defect": "In48 Zn24 O96", "side_Å": 13.01, "film's_density_g/cm³": 6.48}, "charge": "+1", "hydrogen_is": "a hydroxyl", "atoms_within_4_Å_of_the_defect_or_described_below,_by_their_numbers_in_this_cell,_xyz_in_Å": "H 168: 0.00 0.00 0.00; O 113: -0.01 0.47 0.87; O 74: 1.06 -0.66 -1.17; Zn 67: 2.15 0.75 0.06; Zn 54: -0.37 -0.99 2.18; In 34: -1.24 2.23 0.82; O 150: -1.78 -1.74 -1.18; Zn 56: -2.81 -0.22 -0.54; In 24: 1.47 -2.52 -0.17; O 128: -0.17 -2.67 1.20; In 12: -0.74 -1.10 -2.82; O 124: -1.20 2.59 -1.29; O 107: 1.90 2.47 -0.95; In 9: 0.52 2.10 -2.47; O 121: -3.05 1.25 0.65; O 146: 2.93 -1.65 1.12; O 79: -0.91 0.93 -3.45; O 117: 0.96 -0.16 3.58; Zn 52: -1.08 -3.60 -0.37; In 11: 2.72 -0.82 -2.53; O 103: 3.39 1.27 1.50; O 153: -1.06 2.23 3.05", "atoms": [{"line": "O 1s of atom 113", "is": "a hydroxyl's O", "neighbours_(and_how_many_O_each_metal_has)": "Zn at 1.99 Å (4 O), In at 2.15 Å (5 O), Zn at 2.32 Å (5 O); H at 0.987 Å", "from_the_defect_Å": 0.99, "in_the_perfect_film": "Zn at 1.94 Å (4 O), Zn at 1.95 Å (4 O), In at 2.08 Å (5 O)", "moved_from_there_Å": 0.22, "initial-state_shift_in_r²SCAN_eV": 1.12, "of_which_the_change_from_the_perfect_film_eV": 1.38, "shift_with_the_hole_eV": {"r²SCAN": 1.8, "LAK": 1.92, "HSE06": 1.82}}, {"line": "In 3d of atom 12", "is": "the most changed metal within 4 Å", "neighbours": "O at 2.05, 2.05, 2.13, 2.13 and 2.48 Å; nearest metal Zn at 3.21 Å", "from_the_defect_Å": 3.12, "in_the_perfect_film": "O at 2.06, 2.08, 2.13, 2.16 and 2.21 Å; nearest metal Zn at 3.09 Å", "moved_from_there_Å": 0.03, "initial-state_shift_in_r²SCAN_eV": 0.08, "of_which_the_change_from_the_perfect_film_eV": 0.23, "shift_with_the_hole_eV": {"r²SCAN": 0.06, "LAK": 0.05, "HSE06": 0.09}}], "other_atoms_within_4_Å": {"columns": "the atom (and its neighbours), its distance from the defect in Å, its initial-state shift in r²SCAN, and the change in that from the perfect film, in eV", "rows": ["O 74 (In3Zn, was In3) 1.71 0.19 0.18", "Zn 67 (5 O, was 4 O) 2.28 0.21 0.04", "Zn 54 (4 O) 2.42 0.27 0.17", "In 34 (5 O) 2.68 0.16 0.22", "O 150 (InZn3) 2.75 0.02 0.07", "Zn 56 (4 O) 2.88 -0.01 -0.07", "In 24 (6 O, was 5 O) 2.92 0.21 -0.10", "O 128 (In2Zn2) 2.93 -0.14 0.01", "O 124 (In3) 3.14 -0.24 0.16", "O 107 (In2Zn2) 3.26 0.20 0.07", "In 9 (5 O) 3.28 -0.50 0.07", "O 121 (In2Zn) 3.36 -0.04 0.01", "O 146 (In3Zn, was In2Zn) 3.54 0.50 -0.10", "O 79 (In4) 3.68 0.37 0.10", "O 117 (In3Zn) 3.71 0.33 0.16", "Zn 52 (5 O) 3.78 0.12 -0.14", "In 11 (6 O, was 5 O) 3.80 -0.36 0.00", "O 103 (In2Zn, was In3Zn) 3.92 0.31 0.01", "O 153 (In4) 3.93 -0.14 0.12"]}, "initial-state_shifts_in_r²SCAN_of_the_cell's_95_O_other_than_a_hydroxyl's": {"mean_change_from_the_perfect_film_of_the_11_within_4_Å_eV": 0.07, "greatest_eV": {"here": 0.89, "at_the_same_sites_in_the_perfect_film": 0.89}, "number_over_+0.8_eV": {"here": 1, "at_the_same_sites_in_the_perfect_film": 1}}, "rough_addition_to_the_shifts_beside_the_defect_if_it_were_alone,_with_no_background_or_free_carriers,_as_a_point_charge_in_the_film's_calculated_static_permittivity_eV": 0.18, "mean_seconds_for_one_hole_on_16_vCPUs,_with_the_last_two_starting_from_r²SCAN's_orbitals": {"the start in PBEsol": 266, "r²SCAN": 490, "LAK": 474, "HSE06": 2098}, "run_times": ["r²SCAN ground state, with core levels and field gradients, in VASP, 2 runs (168 to 169 atoms): 596 to 639 s each on 16 vCPUs (AMD EPYC, Intel Xeon).", "single points with a core hole in r²SCAN, then LAK, then HSE06, in VASP, 2 runs (169 atoms): 3,129 to 3,533 s each on 16 vCPUs (AMD EPYC, Intel Xeon).", "LAK ground state, with core levels and field gradients, in VASP (169 atoms): 641 s on 16 vCPUs (Intel Xeon).", "HSE06 ground state, with core levels and field gradients, in VASP (169 atoms): 2,566 s on 16 vCPUs (AMD EPYC)."]}